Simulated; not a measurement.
{"formula": "V4C2SbAs", "space_group": "P-6m2", "property": "electric field gradients and quadrupole couplings", "method": {"name": "r²SCAN", "program": "dft", "known_error": "In our tests on 74 crystals, none a known magnet or with a U, 83 quadrupole couplings lay typically 10% from the measured ones, but small ones can be far off, and in four salts with nearly degenerate d orbitals Fe's Mössbauer splittings were mostly 1.6 to 3 times too large."}, "notes": ["The gradients are for atoms at rest. Vzz is the tensor's principal value of largest size. A coupling is the size of eQVzz/h, for the isotope's tabulated quadrupole moment Q (Stone, IAEA, INDC(NDS)-0833, 2021). A site's number counts its element's sites in the structure's order.", "Spin–orbit coupling is left out, which can move the gradients at and beside Sb. In our tests it moved some heavy elements' by next to nothing, and Bi's in Bi₂Se₃ by over half.", "The gradients are those of the magnetic state, whose order, uneven filling of the orbitals or slight distortion can give a site a gradient or an asymmetry that the structure's symmetry forbids. Where it makes a site's atoms differ, the largest is given. An NQR line leaves out the hyperfine field of that order, which would split it.", "The remaining notes are on the crystal's structure and ground state.", "r²SCAN can give a metal moments that are too large, or that the real one lacks, and can choose the wrong order."], "caution": "Some of these results are doubtful; see the notes after them.", "structure": {"cell": {"a": 3.132, "c": 11.938}, "sites": [["V", "2g", 0, 0, 0.3525], ["V", "2h", "1/3", "2/3", 0.183], ["C", "2i", "2/3", "1/3", 0.2642], ["Sb", "1a", 0, 0, 0], ["As", "1d", "1/3", "2/3", 0.5]], "relaxed_in": "r²SCAN", "starting_structure": "a calculated one from the Open Quantum Materials Database"}, "values": {"sites": {"V1": {"Vzz_1e21_V_per_m2": 0.07, "asymmetry": 0.0, "isotope": "51V", "quadrupole_coupling_size_MHz": 0.087, "highest_NQR_line_MHz": 0.019}, "V2": {"Vzz_1e21_V_per_m2": 0.29, "asymmetry": 0.0, "isotope": "51V", "quadrupole_coupling_size_MHz": 0.361, "highest_NQR_line_MHz": 0.077}, "C": {"Vzz_1e21_V_per_m2": 0.29, "asymmetry": 0.0}, "Sb": {"Vzz_1e21_V_per_m2": -25.6, "asymmetry": 0.0, "isotope": "121Sb", "quadrupole_coupling_size_MHz": 337, "highest_NQR_line_MHz": 101}, "As": {"Vzz_1e21_V_per_m2": -9.84, "asymmetry": 0.0, "Vzz_axis": "along c", "isotope": "75As", "quadrupole_coupling_size_MHz": 74.0, "highest_NQR_line_MHz": 37.0}}}, "ground_state": {"method": "r²SCAN", "program": "dft", "energy_above_hull_meV_per_atom": 84, "magnetic_order": "antiferromagnetic", "kind_of_order_is_decided_in_this_method": false}, "notes_on_the_results": {"notes": ["By Löwdin's projections, As's p orbital along the axis of Vzz holds 1.34 electrons, and the two across it 1.19 each on average. These counts move charge from anions to cations, so they compare only between sites with like neighbours, and to about 0.03 electron. In our tests an imbalance of under 0.2 electron followed the gradient poorly.", "At V1, V2, C and Sb, a coarser mesh of k-points may change the gradient by up to a quarter, or by 0.04 × 10²¹ V/m² where it is small.", "The remaining notes are on the crystal's structure and ground state.", "The magnetic order is undecided, since the lowest states are too close to rank with confidence."]}, "run_times": {"this_property": ["r²SCAN single point with electric field gradients, 2 runs (16 atoms, spin-polarised): 36 s (768 k-points) and 57 s (1,200 k-points) on 16 vCPUs (AMD EPYC).", "r²SCAN single point (16 atoms, 768 k-points, spin-polarised): 42 s on 16 vCPUs (AMD EPYC).", "Together these used 36 vCPU-minutes."]}}